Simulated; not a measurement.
{"formula": "Cu5Zn4", "space_group": "I4/mmm", "property": "plasma frequency and Fermi velocity", "method": {"name": "r²SCAN", "program": "The DFT code and BoltzTraP2 26.3.1", "known_error": "In our tests on 28 metals, its plasma frequencies missed the measured ones by 13% in the median and were mostly too high, most of all in the magnets Fe and FeSn, at 1.7 and 2.6 times the measured."}, "notes": ["BoltzTraP2 interpolated the bands from 1170 irreducible k-points. The sums over the Fermi surface are at 300 K, without spin–orbit coupling. The plasma frequency is Drude's, unscreened. All electrons are taken to have one mean free path λ, which isn't calculated. Correlations that make electrons heavier are left out."], "structure": {"cell": {"a": 7.834, "c": 3.619}, "sites": [["Cu", "2a", 0, 0, 0], ["Cu", "8i", 0.3355, 0, 0], ["Zn", "8h", 0.3334, 0.3334, 0]], "relaxed_in": "r²SCAN", "starting_structure": "a calculated one from the Alexandria database"}, "values": {"plasma_frequency_eV": 9.13, "rms_fermi_velocity_1e5_m_per_s": 12.3, "resistivity_times_mean_free_path_1e-16_ohm_m2": 7.43, "lowest_plasma_frequency_eV": 9.11, "highest_plasma_frequency_eV": 9.19, "resistivity_times_mean_free_path_along_best_axis_1e-16_ohm_m2": 7.42, "resistivity_times_mean_free_path_along_worst_axis_1e-16_ohm_m2": 7.44}, "ground_state": {"method": "r²SCAN", "program": "dft", "energy_above_hull_meV_per_atom": 19, "magnetic_order": "none"}, "notes_on_the_results": {"notes": ["The plasma frequency is 9.11 eV in the ab plane and 9.19 along c, with a root mean square of 9.13. On their own k-mesh, these sums have 0.26 states per eV and atom at the Fermi level.", "The resistivity times λ is 7.42 × 10⁻¹⁶ Ω m² in the ab plane and 7.44 along c, with a harmonic mean of 7.43."]}, "run_times": {"this_property": ["r²SCAN single point with band energies (9 atoms, 375 k-points, bands at 78 k-points): 19 s on 4 vCPUs (Intel Xeon).", "r²SCAN single point with band energies, 6 runs (9 atoms, 375 k-points): from 6 s (bands at 210 k-points) to 31 s (bands at 320 k-points) on 16 vCPUs, summing to 88 s.", "BoltzTraP2, band interpolation and Boltzmann transport, 4 runs (9 atoms, 5 bands): from 12 s (457 irreducible k-points) to 18 s (1,170 irreducible k-points) on 4 vCPUs (Intel Xeon), summing to 59 s.", "Together these used 29 vCPU-minutes."]}}